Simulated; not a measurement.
{"formula": "MgSnSiO5", "space_group": "C2/c", "property": "elastic stiffness", "method": {"name": "r²SCAN, from the stresses under small strains with the atoms relaxed, at 0 K", "program": "dft", "known_error": "In our tests of r²SCAN on semiconductors and insulators without moments, the bulk modulus was typically 6% from the measured one (167 crystals), and the shear modulus 4%, mostly too high (57)."}, "notes": ["The values leave out spin–orbit coupling.", "The remaining notes are on the crystal's structure and ground state.", "The gap in r²SCAN is typically 20 to 30% too narrow, by our tests."], "caution": "Some of these results are doubtful; see the notes after them.", "values": {"bulk_modulus_GPa": null, "shear_modulus_GPa": null, "young_modulus_GPa": null, "poisson_ratio": null, "elastically_stable": null, "elastic_constants_GPa": null, "density_g_per_cm3": 4.58}, "structure": {"cell": {"a": 6.547, "b": 8.45, "c": 7.184, "beta": 113.54}, "sites": [["Mg", "4e", 0, 0.3377, 0.25], ["Sn", "4a", 0, 0, 0], ["Si", "4e", 0, 0.6755, 0.25], ["O", "4e", 0, 0.1038, 0.25], ["O", "8f", 0.1272, 0.2118, 0.6455], ["O", "8f", 0.1662, 0.4491, 0.9145]], "relaxed_in": "r²SCAN", "starting_structure": "a calculated one from the Alexandria database"}, "ground_state": {"method": "r²SCAN", "program": "dft", "energy_above_hull_meV_per_atom": 89, "magnetic_order": "none"}, "notes_on_the_results": {"notes": ["A strain of about 1% moves atoms by up to 0.48 Å, and that cell ends about 5 meV per atom below the relaxed crystal. So the crystal is unstable, or only a small barrier keeps it from a lower structure, and there are no reliable elastic constants. Atoms of the site Mg move furthest, one of them roughly along c, under the strain ε₅ = +1.5%, ε₆ = −1.5% (x along a and y in the plane of a and b).", "A linear fit to the stresses all the same gives, in GPa, C₁₁ = 103, C₁₂ = 124, C₁₃ = 69.7, C₂₂ = 314, C₂₃ = 91.9, C₃₃ = 207, C₄₄ = −2.1, C₅₅ = 44.4, C₆₆ = 139, C₁₅ = 33.6, C₂₅ = 108, C₃₅ = 11.0, C₄₆ = 91.4 (atoms relaxed under strains of about 1%, x along a and y in the plane of a and b). By those the crystal would be mechanically unstable, but such a fit can't show that it is. These numbers may be far off, and don't count as results.", "That fit includes the lower structure's stress, so its numbers aren't this crystal's."]}, "run_times": {"this_property": ["r²SCAN relaxation in a fixed cell for the elastic constants, 8 runs (16 atoms, 96 k-points): from 12 s (5 steps) to 44 s (10 steps) on 16 vCPUs, summing to 3.2 min."]}}